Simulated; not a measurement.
{"material": "amorphous Ta₅₀Y₅₀ oxide", "nominal_atomic_percent": {"O": 66.67, "Ta": 16.67, "Y": 16.67}, "how_its_cells_were_made": "The learned potential PET-MAD-S 1.6 cooled 6 melts of about 102 atoms (starting temperature 4100 to 4400 K) at 89 to 98 K/ps, with its pressure corrected to DFT's, to 45% of their starting temperature, and then to 300 K in a few ps. VASP, in r²SCAN+rVV10 without spin, then relaxed each glass's atoms and volume at 0 K. Springs kept the hot anions from pairing. So fast a quench leaves more disorder than a real glass has, and the composition may really crystallise or unmix.", "cell": "Number 4 of 6. One cell's values scatter about the glass's.", "atoms_in_the_cell": {"O": 68, "Ta": 17, "Y": 17}, "structure": {"method": "A learned potential's quench, last relaxed in r²SCAN+rVV10 by our DFT code.", "cubic_cell_side_angstrom": 11.189, "positions_angstrom": {"O": [[4.1, 10.86, 2.43], [9.11, 7.66, 9.89], [7.73, 5.26, 6.7], [1.4, 2.4, 6.3], [3.9, 1.65, 5.06], [8.74, 9.39, 4.17], [9.93, 1.13, 5.16], [5.36, 2.49, 7.1], [5.7, 4.1, 5.09], [9.11, 0.67, 10.91], [4.71, 4.24, 9.48], [3.05, 2.11, 2.11], [1.29, 9.94, 7.8], [6.4, 0.13, 8.64], [4.86, 5.92, 0.89], [2.76, 9.31, 4.15], [4.86, 6.76, 6.95], [8.87, 1.28, 7.69], [9.69, 7.43, 7.08], [2.94, 9.53, 10.54], [6.0, 8.76, 1.91], [0.88, 7.74, 1.16], [3.47, 4.33, 6.81], [0.78, 7.41, 9.12], [1.53, 10.99, 5.49], [0.14, 8.16, 4.11], [0.29, 9.74, 10.46], [4.18, 9.57, 6.68], [10.38, 3.91, 4.96], [8.95, 0.98, 2.59], [7.15, 9.01, 6.77], [5.43, 2.99, 0.59], [7.86, 2.71, 4.77], [0.37, 2.02, 3.11], [2.02, 6.54, 3.34], [8.67, 9.58, 1.05], [1.01, 10.29, 2.41], [1.18, 5.35, 5.79], [9.25, 6.62, 4.53], [6.99, 7.27, 5.07], [9.94, 3.88, 7.69], [11.1, 4.99, 1.98], [3.76, 4.71, 3.19], [3.98, 0.89, 10.91], [8.73, 6.69, 1.32], [5.78, 9.72, 4.43], [3.41, 7.99, 1.85], [6.61, 9.33, 10.58], [2.27, 7.58, 6.45], [9.86, 4.96, 10.33], [1.23, 4.44, 8.35], [0.21, 1.35, 8.77], [3.2, 1.42, 8.26], [2.3, 4.72, 0.72], [8.77, 3.87, 2.74], [7.12, 4.88, 9.24], [6.8, 0.57, 5.83], [6.54, 6.84, 10.7], [6.52, 0.38, 0.92], [5.95, 1.66, 3.12], [9.94, 2.94, 0.61], [7.53, 4.43, 0.63], [8.58, 10.17, 9.05], [4.55, 7.52, 4.38], [7.27, 1.97, 10.1], [0.94, 1.13, 0.3], [3.09, 7.01, 10.22], [9.51, 10.01, 6.67]], "Ta": [[7.84, 11.01, 7.28], [8.7, 8.16, 5.54], [9.8, 2.34, 3.86], [9.49, 4.89, 0.97], [0.37, 3.95, 6.77], [5.56, 8.25, 5.95], [5.99, 4.89, 10.81], [1.55, 8.24, 10.63], [4.62, 1.41, 1.41], [4.59, 9.09, 3.11], [2.37, 9.43, 6.31], [3.38, 2.42, 6.7], [8.03, 8.0, 0.13], [1.42, 8.51, 2.9], [7.46, 11.1, 10.33], [6.08, 2.18, 4.98], [3.21, 5.79, 1.85]], "Y": [[7.75, 2.3, 1.2], [5.17, 1.99, 9.38], [4.77, 8.22, 11.14], [11.09, 0.5, 6.81], [8.97, 5.77, 8.42], [9.69, 2.45, 9.51], [3.36, 5.79, 5.07], [2.48, 6.14, 8.31], [7.47, 10.46, 2.86], [7.76, 4.99, 4.6], [11.14, 5.85, 4.01], [5.81, 4.72, 7.41], [1.89, 0.27, 9.8], [1.02, 3.03, 1.25], [10.56, 11.03, 1.07], [10.37, 8.95, 8.54], [2.21, 0.6, 3.57]]}}, "density": {"method": "The volume that VASP's r²SCAN+rVV10 gave after the learned potential's quench.", "known_error": "It was 4% from the measured density (root mean square) in 45 oxide glasses and dense films.", "g_per_cm3": 6.73}, "thermal_conductivity": {"method": "Calculated by the harmonic theory of Allen and Feldman, in r²SCAN+rVV10 without spin, by our plane-wave PAW DFT code. That relaxed the cell's atoms again at its volume, to 0.003 eV/Å, and found its force constants by perturbation theory, at 500 eV and Γ. They were interpolated to 4×4×4 wavevectors, with the long-ranged forces of the Born charges. A mode's diffusivity sums its couplings to the others by the heat flux, and we gave that sum's delta function a Gaussian's standard deviation of 1 meV, which is four spacings of the lower half of the modes. The modes have Bose–Einstein statistics, and the structure is frozen at every temperature. Anharmonicity, the long free paths of sound waves, any electrons' heat and a film's interfaces are left out.", "known_error": "It usually reads low, and it failed its check on films. For about 55 bulk oxide glasses at room temperature, it gave a median 0.8 of the measured value, and 0.65 to 1.1 for eight in ten. About a quarter of those were measured as diffusivities, which we multiplied by our own heat capacities. For 19 oxide and nitride films the median was 0.8 too, but that range was 0.5 to 1.6, and it predicted the changes between one laboratory's films no better than assuming none. In–Zn and In–Ga–Zn oxides read 0.45 to 0.75, and no oxide of Hf or Zr could be checked. Other temperatures are nearly unchecked, and the cold values can be much lower still, as Si₃N₄'s was at 100 K.", "at_300_k_w_per_m_k": 0.721, "along_x_y_and_z_at_300_k_w_per_m_k": [0.706, 0.719, 0.738], "by_temperature_w_per_m_k": {"100 K": 0.378, "150 K": 0.51, "200 K": 0.605, "250 K": 0.673, "300 K": 0.721, "400 K": 0.782, "500 K": 0.816, "600 K": 0.837}}, "dielectric_response": {"method": "Perturbation theory in r²SCAN+rVV10 by our DFT code, on a shifted 2×2×2 mesh, with the ions' part from the harmonic modes at Γ. One soft mode can dominate that part in a cell.", "known_error": "These weren't themselves checked against measurements. In 356 oxide cells both constants were a median 2% above those of a method in VASP, whose static constant erred by about 25% against measured oxides. That one was 1.6 to 1.8 times too high for five of nine films with much La or Zr, and only 0.4 to 0.6 of the four highest measured constants, those of Nb₂O₅, SrTa₂O₆, LaLuO₃ and a bismuth borate.", "electronic_dielectric_constant": 4.05, "static_dielectric_constant": 17.5, "mean_born_charges_e": {"O": -2.38, "Ta": 5.57, "Y": 3.93}}, "run_times": ["r²SCAN+rVV10 relaxation, perturbation theory with a field and Allen–Feldman sums in our DFT code (102 atoms): 638 s on 16 vCPUs (AMD EPYC)."]}